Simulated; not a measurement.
{"step": "CH3C(O)CHC(CH2)O* + O* → CH2C(O)CHC(CH2)O* + OH*", "face": "Mo(111)", "about": "Part of a network of reactions for the thermal atomic layer deposition of Mo on itself. The slab was cut from the crystal at rev-vdW-DF2's lattice (a = 3.149 Å), and is 9.7 Å thick, with its lowest 50% of atoms held. In rev-vdW-DF2 its surface energy is 8% above that of the lowest face that was tried, (110). In rev-vdW-DF2's tests of this slab with Cl, CO and an adatom, a finer k-mesh than the energies' moved an energy of adsorption by up to 0.03 eV (1.5%), a wider cell (where the site was the same) by 0.010 eV (0.6%), and more held layers by 0.06 eV (3.7%), where the percentages are of those energies' mean size.", "method": "Plane-wave PAW DFT in our DFT code. rev-vdW-DF2 made the structures and vibrations, from starts that learned potentials proposed, and r²SCAN+rVV10, optB88-vdW and RPBE are single points on those structures. optB88-vdW is close kin to rev-vdW-DF2, so their agreement shows little, and RPBE has no dispersion, so it binds large fragments too weakly. A star marks what is adsorbed. Each fragment is alone in its cell on a clean face, where a film that grows is crowded and rough. Energies are electronic, with no zero-point energy unless they say so. The slab is Mo84, with its lowest 42 atoms held, in a cell of 1.20 nm² by 27.5 Å, with a dipole correction. Its k-mesh is 2×2 shifted for structures and 3×3 shifted for energies, which are extrapolated from a Gaussian smearing of 0.2 eV. Each energy had a search for lower electronic states. rev-vdW-DF2's also tested for a magnet, and the other methods have spin only where it found one. Wavenumbers are with the slab held still, so by the reduced mass the stretch of a bond to one of its atoms is too low, by up to about half where that atom is much the lighter. Reactants and products are each at their lowest found, and apart, from runs that aren't among those timed here. Atoms count as bonded within 1.22 times the sum of their covalent radii plus 0.1 Å, and hollows of different stacking aren't told apart.", "search": "The learned potential PET-MAD began 18 scans and 40 guesses with the bonds half made, and refined the lowest, which it also tried at 24 other places. Another learned potential climbed from 32 copies of the lowest tops. DFT tried 2 of the lowest paths, and a lower one may exist. Moves between sites and conformers are taken to be faster than the step. One calculator jumped between all these structures, which is the likely cause of any warning on its trajectory's energy.", "known_errors": ["Against 15 barriers of small molecules on Ru, Rh, Ir and NiAl, derived from measurements (three are those of functionals that match molecular beams, one of them RPBE), the mean absolute error was 0.41 eV (46% of the mean size) in rev-vdW-DF2, 0.50 (55%) in r²SCAN+rVV10, 0.35 (39%) in optB88-vdW and 0.16 (18%) in RPBE. On average rev-vdW-DF2 put the 7 from the gas 0.56 eV (77%) too low, the 5 splittings on the surface 0.29 eV (31%) too low and the 3 recombinations 0.28 eV (22%) too high. In rev-vdW-DF2, 29 differences between them of over 0.2 eV (0.87 on average) were 58% off, and 86% had the right sign. So rev-vdW-DF2 missed our pass mark (0.2 eV and 25%, with differences under 50% off and 85% right in sign). RPBE met it. Trends between faces are barely tested. No measured case had a halogen, a precursor or a large ligand, or was on Mo or a silicide.", "A random 162 steps were searched again on PET-MAD alone, about three times as hard and from another seed. In rev-vdW-DF2 its top was over 0.1 eV lower (about 14% of a typical barrier) in 24, and that much higher in 11. Only 10 of the lower ones were converged saddles that lead to the products, and those were at most 0.5 eV lower.", "As a test of the program alone, VASP made r²SCAN+rVV10 single points on the same structures for 1099 steps of smaller fragments without spin. Its barriers differed from our DFT code's by a mean 0.004 eV (0.6% of their mean size), and by at most 0.03."], "outcome": "The top is a saddle that was converged on DFT's forces, with a negative curvature along its mode. DFT relaxations from its two sides gave the structures before and after it. Those could stop at 0.05 eV/Å, so either may be a shelf and no true minimum.", "top_above_the_reactants_eV": {"rev-vdW-DF2": 0.7, "r²SCAN+rVV10": 0.7, "optB88-vdW": 0.74, "RPBE": 0.65, "range": "0.09 eV, 13% of their mean size (0.04 eV without RPBE)"}, "reaction_energy_eV": {"rev-vdW-DF2": 0.25, "r²SCAN+rVV10": 0.19, "optB88-vdW": 0.31, "RPBE": 0.05, "range": "0.26 eV, 130% of their mean size (0.12 eV without RPBE)", "signs": "agree"}, "rates": {"about": "By transition-state theory, at kT/h over the highest in free energy of the top and the two sides, with no tunnelling, diffusion or count of equivalent paths. Where two fragments meet, a constant is per site, and is to be multiplied by both coverages. The adsorbate's atoms vibrate harmonically on a rigid slab, with imaginary modes and those under 50 cm⁻¹ raised to that, which understates the entropy of what is loosely bound.", "°C": [200, 300, 400], "forward": {"rev-vdW-DF2_zero_point_change_to_the_top_eV": -0.14, "rev-vdW-DF2_prefactor_over_the_top_at_300_°C_per_s": "1.7e+12", "log10_rate_constant_per_s": {"rev-vdW-DF2": [6.2, 7.3, 8.1], "r²SCAN+rVV10": [6.2, 7.3, 8.0], "optB88-vdW": [5.7, 6.9, 7.7], "RPBE": [6.8, 7.7, 8.4], "range": [1.1, 0.8, 0.7], "range_without_RPBE": [0.5, 0.4, 0.4]}}, "backward": {"rev-vdW-DF2_zero_point_change_to_the_top_eV": -0.09, "rev-vdW-DF2_prefactor_over_the_top_at_300_°C_per_s": "1.6e+12", "log10_rate_constant_per_s": {"rev-vdW-DF2": [8.4, 9.0, 9.5], "r²SCAN+rVV10": [7.6, 8.4, 9.0], "optB88-vdW": [8.4, 9.1, 9.6], "RPBE": [6.7, 7.7, 8.3], "range": [1.7, 1.4, 1.3], "range_without_RPBE": [0.8, 0.7, 0.6]}}}, "in_rev-vdW-DF2": {"apart": {"CH3C(O)CHC(CH2)O*": "C to 1 Mo (×3); O to 2 Mo (×2); C to 2 Mo", "O*": "O to 4 Mo", "CH2C(O)CHC(CH2)O*": "C to 2 Mo (×3); C to 1 Mo (×2); O to 1 Mo (×2)", "OH*": "O to 2 Mo"}, "along_the_path": {"before": {"eV_against_the_top_on_the_structures_mesh": -0.62, "parting_C9–H11_Å": 1.13, "forming_H11–O14_Å": 2.35, "bonded": "C to 1 Mo (×3); O to 2 Mo (×3); C to 2 Mo"}, "top": {"eV_against_the_top_on_the_structures_mesh": 0.0, "parting_C9–H11_Å": 1.44, "forming_H11–O14_Å": 1.31, "bonded": "C to 1 Mo (×4); O to 2 Mo (×3); C to 2 Mo"}, "after": {"eV_against_the_top_on_the_structures_mesh": -0.57, "parting_C9–H11_Å": 2.35, "forming_H11–O14_Å": 0.98, "bonded": "C to 1 Mo (×5); O to 2 Mo (×3)"}}, "at_the_top": {"bonds_to_the_slab_Å": {"C1–Mo(s)": [2.27], "C4–Mo(s)": [2.68], "O5–Mo(s)": [2.12, 2.25], "C6–Mo(s)": [2.51], "C8–Mo(s)": [2.32, 2.7], "C9–Mo(s)": [2.41], "O13–Mo(s)": [2.14, 2.24], "O14–Mo(s)": [2.01, 2.06]}, "own_bonds_Å": {"C1–C4": 1.41, "C4–O5": 1.35, "C4–C6": 1.46, "C6–C8": 1.42, "C8–C9": 1.49, "C8–O13": 1.37}, "bader_charge_e": -2.51, "bader_charges_e": {"C1": -0.25, "C4": 0.55, "O5": -1.15, "C6": -0.14, "C8": 0.42, "C9": -0.28, "O13": -1.12, "O14": -1.09}, "work_function_eV": {"clean": 4.27, "with_it": 4.03}, "d_band_centre_of_the_bonded_atoms_when_clean_eV": -0.14, "largest_move_of_a_slab_atom_Å": 0.17, "wavenumbers_cm-1": "1484i 105 165 189 216 242 265 287 306 331 345 376 393 403 516 521 562 571 592 617 661 711 774 838 885 903 959 1003 1125 1200 1241 1264 1303 1319 1385 1408 1454 2935 3000 3005 3043 3091", "structure_Å": "C1 0.00 0.00 2.22; H2 -1.04 0.24 2.46; H3 0.77 0.53 2.80; C4 0.27 -1.32 1.79; O5 -0.77 -2.06 1.36; C6 1.61 -1.87 1.90; H7 2.29 -1.25 2.49; C8 2.02 -3.22 1.75; C9 3.40 -3.59 2.14; H10 3.73 -3.06 3.05; H11 4.67 -3.54 1.46; H12 3.50 -4.68 2.26; O13 1.16 -4.20 1.33; O14 5.94 -3.73 1.21; Mo(s) 0.10 0.73 0.07; Mo(s) -1.59 -1.36 -0.62; Mo(s) -0.66 -3.76 0.10; Mo(s) 3.35 -2.25 0.13; Mo(s) 1.77 -4.26 -0.72; Mo(s) 5.97 -2.78 -0.61; Mo(s) 6.74 -5.20 0.10"}}, "run_times": ["a search for a fragment's poses with the learned potential PET-MAD (97 atoms): 627 s on 16 vCPUs (AMD EPYC).", "a search for a step's saddles with the learned potential PET-MAD (98 atoms): 703 s on 16 vCPUs (Intel Xeon).", "rev-vdW-DF2 search for a saddle and its ends in our DFT code, with the learned potential PET-MAD choosing the steps (98 atoms): 1,164 s on 16 vCPUs (Intel Xeon).", "rev-vdW-DF2 relaxation of a slab in our DFT code (84 atoms): 71 s on 16 vCPUs (Intel Xeon).", "rev-vdW-DF2 single point on a slab in our DFT code, with a search for lower electronic states, 3 runs (84 to 98 atoms): 73 to 1,015 s each on 16 vCPUs (AMD EPYC, Intel Xeon).", "r²SCAN+rVV10 single point on a slab in our DFT code, with a search for lower electronic states, 2 runs (84 to 98 atoms): 220 to 362 s each on 16 vCPUs (AMD EPYC, Intel Xeon).", "optB88-vdW single point on a slab in our DFT code, with a search for lower electronic states, 2 runs (84 to 98 atoms): 70 to 125 s each on 16 vCPUs (AMD EPYC, Intel Xeon).", "RPBE single point on a slab in our DFT code, with a search for lower electronic states, 2 runs (84 to 98 atoms): 80 to 92 s each on 16 vCPUs (AMD EPYC).", "searches for saddles and their ends with a learned potential, and not DFT (98 atoms): 25 s on one shared H100.", "rev-vdW-DF2 force constants of an adsorbate by finite differences in our DFT code, 3 runs (98 atoms): 644 to 3,115 s each on 16 vCPUs (AMD EPYC, Intel Xeon)."]}